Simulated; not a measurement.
{"formula": "Ba3ScSb3", "space_group": "P2_1/c", "property": "relaxed structure and formation energy", "method": {"name": "r²SCAN+rVV10", "program": "dft", "known_error": "On compounds with a large volume per atom in our tests, it missed measured formation enthalpies by 0.06 eV per atom and volumes by 1.7% on average. Its competing phases and elements may have used any of our builds. Put on one zero, their energies agreed within 0.13 meV per atom in nine of ten, but about one magnetic run in fifty ended in another state."}, "notes": ["A learned potential took the relaxation's first steps, and DFT finished it. No distortion of lower symmetry was looked for, except any that an order of spins or orbitals brings, so the crystal may be unstable against one.", "The values with spin–orbit coupling rest on a further run, with no atom moved. All the others leave it out.", "The hull is built from a list of measured and predicted phases of these elements, in the same method. Most of those were relaxed by a learned potential and then loosely by DFT, which in a few left the potential's cell as it was.", "In our tests the cohesive energies of 22 transition metals missed by 0.4 eV per atom on average, and a compound carries its elements' errors in proportion.", "A label such as Ba1 counts that element's sites, in the structure's order.", "The formation energy is relative to bcc Ba, hcp Sc (ferromagnetic in r²SCAN+rVV10, unlike the real metal; the moments lower that metal by about 40 meV per Sc atom) and rhombohedral Sb.", "Our list of phases has no other structure of this formula, so none was compared.", "The gap in r²SCAN+rVV10 is typically 20 to 30% too narrow, by our tests."], "structure": {"cell": {"a": 9.746, "b": 8.628, "c": 13.705, "beta": 99.29}, "sites": [["Ba", "4e", 0.0961, 0.2357, 0.0835], ["Ba", "4e", 0.2156, 0.7381, 0.2232], ["Ba", "4e", 0.4028, 0.178, 0.8808], ["Sc", "4e", 0.3234, 0.5806, 0.9616], ["Sb", "4e", 0.1054, 0.074, 0.3415], ["Sb", "4e", 0.2462, 0.6113, 0.4932], ["Sb", "4e", 0.4367, 0.0774, 0.6385]], "relaxed_in": "r²SCAN+rVV10", "before_relaxation": {"source": "a calculated one from the Alexandria database", "space_group": "P2_1/c", "cell": {"a": 9.837, "b": 8.712, "c": 13.838, "beta": 99.25}, "sites": [["Ba", "4e", 0.0955, 0.2379, 0.0823], ["Ba", "4e", 0.2137, 0.7396, 0.2222], ["Ba", "4e", 0.4031, 0.1784, 0.8809], ["Sc", "4e", 0.3239, 0.5805, 0.9618], ["Sb", "4e", 0.1064, 0.0743, 0.3417], ["Sb", "4e", 0.2462, 0.6117, 0.4925], ["Sb", "4e", 0.4367, 0.0764, 0.6383]]}}, "values": {"formation_energy_eV_per_atom": -1.267, "energy_above_hull_meV_per_atom": 0, "cohesive_energy_eV_per_atom": 4.02, "band_gap_eV": 1.29, "gap_is_direct": false, "least_direct_gap_eV": 1.32, "density_g_per_cm3": 4.8, "volume_Å3_per_atom": 40.62, "magnetic_order": "none", "formation_energy_with_spin_orbit_eV_per_atom": -1.269, "band_gap_with_spin_orbit_eV": 1.26, "least_direct_gap_with_spin_orbit_eV": 1.28, "dimensions_of_bonding": 3, "is_polar": false, "nearest_neighbours_Å": {"Sc–Sb": 2.81, "Ba–Sb": 3.42}, "neighbours": {"Ba1": "6 Sb at 3.50 to 3.79 Å", "Ba2": "6 Sb at 3.42 to 3.94 Å, 1 Sc at 3.62 Å and 3 Ba (1 at 4.26, 1 at 4.34 and 1 at 4.43 Å) [1 more Sc at 4.13 Å]", "Ba3": "6 Sb at 3.42 to 4.08 Å, 2 Sc at 3.76 and 3.78 Å and 3 Ba (1 at 4.26, 1 at 4.42 and 1 at 4.43 Å)", "Sc": "4 Sb (2 at 2.81, 1 at 2.84 and 1 at 2.90 Å), 3 Ba (1 at 3.62, 1 at 3.76 and 1 at 3.78 Å) and 1 Sc at 3.70 Å", "Sb1 and Sb2": "1 Sc at 2.81 Å and 6 Ba at 3.42 to 3.82 Å", "Sb3": "2 Sc at 2.84 and 2.90 Å (80° apart) and 6 Ba at 3.50 to 4.08 Å"}, "lowest_mixture_of_other_formulas": [{"formula": "Ba3Sb2", "space_group": "Pnma", "share_of_atoms": 0.714, "formation_energy_eV_per_atom": -1.299, "structure_is_from": "our own calculations"}, {"formula": "ScSb", "space_group": "Fm-3m", "share_of_atoms": 0.286, "formation_energy_eV_per_atom": -1.13, "structure_is_from": "the Materials Project"}], "energy_above_that_mixture_meV_per_atom": -16}, "notes_on_the_results": {"notes": ["The relaxed crystal is itself among the listed phases, one from Alexandria.", "No moments survive from a start with parallel spins.", "The band gap is indirect, from a point near k = (0, 0.38, 0) to a point near k = (0.25, 0.46, 0). At their nearest, the two edges' k-points lie 0.17 Å⁻¹ apart. The least direct gap lies at a point near k = (0.17, 0.42, 0). Here k is in the reciprocal axes of the conventional cell."]}, "run_times": {"relaxation_and_ground_state": ["The learned potential PET-MAD, first guess at the structure, which DFT may not use (28 atoms): 12 s on 4 vCPUs (Intel Xeon).", "r²SCAN+rVV10 single point, 2 runs (28 atoms, 8 k-points): 32 s (spin-polarised) and 43 s on 4 vCPUs.", "r²SCAN+rVV10 relaxation (28 atoms, 8 k-points, 5 steps): 34 s on 4 vCPUs (AMD EPYC 9R45).", "r²SCAN+rVV10 relaxation (28 atoms, 36 k-points, 2 steps): 27 s on 16 vCPUs (AMD EPYC).", "r²SCAN+rVV10 single point with band energies, 2 runs (28 atoms, 12 k-points): 17 s (bands at 10 k-points) and 36 s (bands at 37 k-points) on 16 vCPUs (AMD EPYC).", "r²SCAN+rVV10 single point with band energies (28 atoms, 12 k-points, bands at 48 k-points): 4 s on one H100 GPU.", "r²SCAN+rVV10+SOC single point with band energies (28 atoms, 8 k-points, bands at 15 k-points): 82 s on 16 vCPUs (Intel Xeon).", "Together these used 51 vCPU-minutes and 4 s of an H100."]}}